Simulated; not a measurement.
{"formula": "Sc6Al2N", "space_group": "Fm-3m", "property": "magnetic moments under pressure", "method": {"name": "r²SCAN, from cells of slightly less and more volume with the shape and atoms relaxed, at 0 K", "program": "dft", "known_error": "In our tests of r²SCAN on three strongly magnetic metals, the net moment's fall with pressure was within 12% of the measured one in two of them, but three times too small in YFe₂, and in 29 crystals whose d ln m/d ln V was 1 or more, another meta-GGA found no magnetic order in half, and typically differed by a factor of two in the rest."}, "caution": "The crystal's structure or ground state is in some doubt; see the notes after the results.", "values": {"log_moment_slope_with_log_volume": 1.82, "hydrostatic_bulk_modulus_GPa": 82.7}, "structure": {"cell": {"a": 8.867}, "sites": [["Sc", "24e", 0.2454, 0, 0], ["Al", "8c", 0.25, 0.25, 0.25], ["N", "4a", 0, 0, 0]], "relaxed_in": "r²SCAN", "starting_structure": "a calculated one from the Alexandria database"}, "ground_state": {"method": "r²SCAN", "program": "dft", "energy_above_hull_meV_per_atom": 50, "magnetic_order": "ferromagnetic", "kind_of_order_is_decided_in_this_method": false}, "notes_on_the_results": {"notes": ["With 2% less and more volume (steps of 0.02 in ln V), and the shape and atoms relaxed, in the same magnetic order, the pressure changes by +1.72 and −1.59 GPa, which is a bulk modulus of 82.7 GPa.", "The integral of the spin density's size, which is 0.10 μB per atom, changes by −3.28% when squeezed and by +3.99% when stretched, so d ln m/d ln V is 1.82. The net moment changes by −0.026 and +0.031 μB per formula unit.", "The remaining notes are on the crystal's structure and ground state.", "The magnetic order is undecided, since the lowest states are too close to rank with confidence. DFT often gives a metal weak moments that the real one lacks, so this one's may not be real."]}, "run_times": {"this_property": ["r²SCAN relaxation in a fixed cell, 3 runs (9 atoms, 8×8×8 k-mesh, spin-polarised, 3 steps): 10 to 15 s each on 16 vCPUs (AMD EPYC), summing to 39 s."]}}